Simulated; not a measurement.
{"formula": "LaY5Au4", "space_group": "P4/mmm", "property": "relaxed structure and formation energy", "method": {"name": "r²SCAN", "program": "our DFT code", "known_error": "On alloys and other crystals with few anions or none in our tests, it missed measured formation enthalpies by 0.05 eV per atom and volumes by 1.5% on average. Its competing phases and elements may have used any of our builds. Put on one zero, their energies agreed within 0.13 meV per atom in nine of ten, but about one magnetic run in fifty ended in another state."}, "notes": ["A learned potential took the relaxation's first steps, and DFT finished it. No distortion of lower symmetry was looked for, except any that an order of spins or orbitals brings, so the crystal may be unstable against one.", "The values with spin–orbit coupling rest on a further run, with no atom moved. All the others leave it out. In our tests on six compounds, our DFT code and VASP differed by 0.01 eV per atom on average in the coupling's effect on the formation energy.", "The hull is built from a list of measured and predicted phases of these elements, in the same method. Most of those were relaxed by a learned potential and then loosely by DFT, which in a few left the potential's cell as it was.", "In our tests the cohesive energies of 22 transition metals missed by 0.4 eV per atom on average, and a compound carries its elements' errors in proportion.", "The states at the Fermi level are averaged over about 0.1 eV.", "A label such as Y1 counts that element's sites, in the structure's order.", "The formation energy is relative to double hcp La, hcp Y (ferromagnetic in r²SCAN, unlike the real metal; the moments lower that metal by about 40 meV per Y atom) and fcc Au.", "Our list of phases has no other structure of this formula, so none was compared."], "structure": {"cell": {"a": 3.589, "c": 19.916}, "sites": [["La", "1a", 0, 0, 0], ["Y", "1d", 0.5, 0.5, 0.5], ["Y", "2h", 0.5, 0.5, 0.1427], ["Y", "2h", 0.5, 0.5, 0.3203], ["Au", "2g", 0, 0, 0.227], ["Au", "2g", 0, 0, 0.4103]], "relaxed_in": "r²SCAN", "before_relaxation": {"source": "a calculated one from the Alexandria database", "space_group": "P4/mmm", "cell": {"a": 3.584, "c": 20.039}, "sites": [["La", "1a", 0, 0, 0], ["Y", "1d", 0.5, 0.5, 0.5], ["Y", "2h", 0.5, 0.5, 0.1368], ["Y", "2h", 0.5, 0.5, 0.317], ["Au", "2g", 0, 0, 0.2239], ["Au", "2g", 0, 0, 0.4087]]}}, "values": {"formation_energy_eV_per_atom": -0.725, "energy_above_hull_meV_per_atom": 72, "cohesive_energy_eV_per_atom": 4.55, "band_gap_eV": 0.0, "states_at_fermi_level_per_eV_per_atom": 0.76, "unenhanced_sommerfeld_coefficient_mJ_per_K2_per_mol_of_atoms": 1.79, "density_g_per_cm3": 8.87, "volume_Å3_per_atom": 25.66, "magnetic_order": "none", "formation_energy_with_spin_orbit_eV_per_atom": -0.748, "band_gap_with_spin_orbit_eV": 0.0, "states_at_fermi_level_with_spin_orbit_per_eV_per_atom": 0.76, "dimensions_of_bonding": 3, "is_polar": false, "nearest_neighbours_Å": {"Y–Au": 3.04, "La–La": 3.59}, "neighbours": {"La": "4 La at 3.59 Å and 8 Y at 3.81 Å [cuboctahedron]", "Y1": "8 Au at 3.10 Å and 6 Y (2 at 3.58 and 4 at 3.59 Å)", "Y2": "4 Au at 3.04 Å, 5 Y (1 at 3.54 and 4 at 3.59 Å) and 4 La at 3.81 Å", "Y3": "8 Au (4 at 3.11 and 4 at 3.15 Å) and 6 Y (1 at 3.54, 1 at 3.58 and 4 at 3.59 Å)", "Au1": "8 Y (4 at 3.04 and 4 at 3.15 Å) and 5 Au (4 at 3.59 and 1 at 3.65 Å)", "Au2": "8 Y (4 at 3.10 and 4 at 3.11 Å) and 6 Au (1 at 3.57, 4 at 3.59 and 1 at 3.65 Å)"}, "lowest_mixture_of_other_formulas": [{"formula": "Y2Au", "space_group": "Pnma", "share_of_atoms": 0.6, "formation_energy_eV_per_atom": -0.709, "structure_is_from": "the Materials Project"}, {"formula": "LaAu", "space_group": "Cmcm", "share_of_atoms": 0.2, "formation_energy_eV_per_atom": -0.9, "structure_is_from": "the Materials Project"}, {"formula": "YAu", "space_group": "Cmcm", "share_of_atoms": 0.2, "formation_energy_eV_per_atom": -0.957, "structure_is_from": "the Materials Project"}], "energy_above_that_mixture_meV_per_atom": 72}, "notes_on_the_results": {"notes": ["No lower state came from starting with parallel or opposed spins."]}, "run_times": {"relaxation_and_ground_state": ["The learned potential PET-MAD, first guess at the structure, which DFT may not use (10 atoms): 9 s on 4 vCPUs (AMD EPYC).", "Our DFT code, r²SCAN single point, 13 runs (10 atoms): from 14 s (128 k-points, light settings) to 34 s (392 k-points) on 4 vCPUs, summing to 4.7 min.", "Our DFT code, r²SCAN single point, 6 runs (20 atoms, spin-polarised, light settings): from 7 s to 27 s (both of those: 81 k-points) on 16 vCPUs, summing to 1.7 min.", "Our DFT code, r²SCAN relaxation (10 atoms, 144 k-points, 4 steps): 6 s on 16 vCPUs (AMD EPYC).", "Our DFT code, r²SCAN single point with band energies (10 atoms, 196 k-points, bands at 100 k-points): 6 s on 16 vCPUs (AMD EPYC).", "Our DFT code, r²SCAN single point with density of states (10 atoms, 98 k-points, 784-point k-mesh for the density of states): 19 s on 4 vCPUs (AMD EPYC).", "Our DFT code, r²SCAN+SOC single point with density of states (10 atoms, 98 k-points, 784-point k-mesh for the density of states): 27 s on 16 vCPUs (AMD EPYC).", "Together these used 58 vCPU-minutes."]}}